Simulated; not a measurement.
{"formula": "MgAg3Ga3", "space_group": "R-3", "property": "optical response and colour of a metal", "method": {"name": "r²SCAN", "program": "dft", "known_error": "In our tests on 21 metals, its reflectance near 633 nm missed the measured one by 4 percentage points in the median, but by 19 to 28 in copper, TiN and AuAl₂, and in an earlier test by 38 in VN."}, "notes": ["The spectrum is that of independent particles, without local fields or spin–orbit coupling. The free electrons' damping isn't calculated, but taken as 0.1 eV. The transitions between bands are smeared by 0.1 eV, and their lifetimes, which would smooth peaks and dips, are left out.", "A reflectance is a flat surface's at normal incidence, and the colour is that of its mirror reflection in daylight. They and ε are means over polarisations. The film is free-standing and has that mean ε, and the sunlight is AM1.5G. The sphere is far smaller than the wavelength, and a value for a range is a mean over photon energy.", "r²SCAN puts the filled d bands of Ag too high, so any transitions from them begin too low, in a true metal by some tenths of an eV.", "The lowest plasmon is taken as the first energy at which ε₁ rises through zero with an ε₂ under 2, or under 5 if that zero is sharp. The strongest peak of energy loss can lie far higher. Over 8 eV ε₁ often grazes zero, so the plasmon can be many eV wide, and another zero could have counted. Its energy hasn't been tested against measurement."], "structure": {"cell": {"a": 7.677, "c": 15.669}, "sites": [["Mg", "6c", 0, 0, 0.1743], ["Ag", "18f", 0.004, 0.3145, 0.5484], ["Ga", "18f", 0.0003, 0.6706, 0.9555]], "relaxed_in": "r²SCAN", "starting_structure": "a calculated one from the Alexandria database"}, "values": {"unscreened_plasma_energy_of_free_electrons_eV": 5.18, "least_unscreened_plasma_energy_over_polarisations_eV": 4.88, "polarisation_of_plasmon_and_onset": "along c", "lowest_plasmon_eV": 11.89, "interband_onset_eV": null, "reflectance_percent": {"450 nm": 69, "550 nm": 63, "633 nm": 58, "650 nm": 57}, "permittivity_at_633_nm": {"ε1": 3.9, "ε2": 31}, "interband_ε2": {"0.5 eV": 54, "0.75 eV": 19, "1 eV": 17, "1.25 eV": 17, "1.5 eV": 22, "2 eV": 31, "3 eV": 12, "5 eV": 3.7}, "colour_CIELAB": {"L*": 83, "a*": -3, "b*": -5, "C*": 6}, "sunlight_absorbed_by_an_opaque_piece_percent": 37, "daylight_through_a_10_nm_film_percent": 12, "width_of_hyperbolic_range_eV": 0.0, "absorption_of_a_small_sphere_in_water_um2_per_um3": {"400 to 700 nm": 10, "700 to 1350 nm": 6.0}, "mean_interband_ε2_from_800_to_2500_nm": 21}, "ground_state": {"method": "r²SCAN", "program": "dft", "energy_above_hull_meV_per_atom": 51, "magnetic_order": "none"}, "notes_on_the_results": {"notes": ["The free electrons' plasma energy is 5.18 eV (4.9 across c and 5.7 along c). The plasmon is given for light polarised along c, where the crystal conducts best. That polarisation's ε₁ first rises through zero at 1.29 eV, but with an ε₂ of 21 that is too damped to count as a plasmon. The lowest zero that is sharp, or has little loss, is the plasmon at 11.89 eV.", "Up to 8 eV, the mean ε₂ of the transitions between bands has a local peak of 33 at 2.2 eV. For light polarised along c, the ε₂ of the transitions between bands is already over 1 at 0.3 eV, the lowest energy that is looked at, so no onset is given. A clear window, in which it stays under 1 just above the plasmon, is looked for only where the plasmon lies under 5 eV.", "At 633 nm, depending on the polarisation, it reflects 55% across c and 64% along c, a contrast of 9 points.", "Between 0.5 and 5 eV, a small sphere of it in water absorbs with its most prominent peak at 1.22 eV, where its cross-section for each volume is 7.4 μm² per μm³ and ε is −1.8 + 16i for the polarisation that absorbs most. By 5 eV that cross-section has risen further, to 141. The sphere's plasmon needs ε₁ near −3.5 and a small ε₂.", "From 2.04 eV to 2.21 eV, ε₁ is negative for one polarisation and positive for another. But to count as hyperbolic it has to be larger in size than ε₂ in both, and no such range is 0.05 eV wide. Within that stretch it comes nearest at 2.09 eV, where ε is 2.0 + 26i across c and −3.7 + 46i along c."]}, "run_times": {"this_property": ["r²SCAN single point with independent-particle optics (14 atoms, 324 k-points, 185 bands, k·p interpolation between the k-points): 84 s on 16 vCPUs (Intel Xeon)."]}}